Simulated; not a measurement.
{"formula": "BaIn2O4", "space_group": "Pnma", "property": "effective masses", "method": {"name": "r²SCAN without spin–orbit coupling or phonons, as the bare bands' conductivity masses, averaged over each edge's carriers at 300 K", "program": "The DFT code and BoltzTraP2 26.3.1", "known_error": "We have no test on bands as narrow as its holes', whose masses depend strongly on the functional, and whose real carriers often hop as small polarons, while in our tests the electrons' masses of 12 semiconductors were 8% off HSE06's."}, "notes": ["A carrier's mass is the harmonic mean over directions.", "The distance to the next band is the least at one k-point, among the states within 0.1 eV of the edge.", "Coordinates of k are in the reciprocal axes of the conventional cell.", "The remaining notes are on the crystal's structure and ground state.", "The gap in r²SCAN is typically 20 to 30% too narrow, by our tests."], "structure": {"cell": {"a": 10.158, "b": 3.328, "c": 11.761}, "sites": [["Ba", "4c", 0.2451, 0.25, 0.1514], ["In", "4c", 0.0701, 0.25, 0.3906], ["In", "4c", 0.0793, 0.25, 0.8937], ["O", "4c", 0.0716, 0.25, 0.5744], ["O", "4c", 0.2934, 0.25, 0.8471], ["O", "4c", 0.3857, 0.25, 0.5153], ["O", "4c", 0.4786, 0.25, 0.2825]], "relaxed_in": "r²SCAN", "starting_structure": "a calculated one from the Alexandria database"}, "values": {"electron_mass_mₑ": 0.28, "electron_masses_by_direction_mₑ": {"along b": 0.25, "along a": 0.28, "along c": 0.33}, "electron_density_of_states_mass_mₑ": 0.28, "effective_density_of_conduction_states_at_300_K_per_cm3": 3.7e+18, "conduction_bottom_at": "Γ", "distance_to_the_next_conduction_band_eV": 1.34, "hole_mass_mₑ": 4.4, "hole_masses_by_direction_mₑ": {"along c": 2.9, "along b": 4.6, "along a": 7.8}, "hole_density_of_states_mass_mₑ": 13, "effective_density_of_valence_states_at_300_K_per_cm3": 1.1e+21, "valence_top_at": "near k = (0.29, 0.46, 0.06)", "distance_to_the_next_valence_band_eV": 0.0}, "ground_state": {"method": "r²SCAN", "program": "dft", "energy_above_hull_meV_per_atom": 0, "magnetic_order": "none"}, "run_times": {"this_property": ["r²SCAN single point with band energies, 6 runs (28 atoms, 24 k-points): from 18 s (bands at 36 k-points) to 66 s (bands at 320 k-points) on 16 vCPUs (AMD EPYC), summing to 4.1 min.", "r²SCAN single point with band energies (28 atoms, 24 k-points, bands at 1 k-point): 17 s on 4 vCPUs (AMD EPYC).", "BoltzTraP2, band interpolation and Boltzmann transport (28 atoms, 17 bands, 589 irreducible k-points): 20 s on 4 vCPUs (Intel Xeon).", "Together these used 68 vCPU-minutes."]}}